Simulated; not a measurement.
{"formula": "Zr6MnIr5", "space_group": "Cmmm", "property": "magnetic ground state among collinear orders", "method": {"name": "r²SCAN", "program": "dft", "known_error": "On metals of V to Ni other than oxides and halides in our tests, it told rightly whether a magnet has a net moment or is an antiferromagnet in 82 of 96, made strong magnets' net moments 14% too large on average, and gave moments to 13 of 22 that have no magnetic order. Its competing phases and elements may have used any of our builds. Put on one zero, their energies agreed within 0.13 meV per atom in nine of ten, but about one magnetic run in fifty ended in another state."}, "notes": ["The moments are spins alone, and a site's is that within a sphere whose radius is about 0.4 of its atom's shortest bond.", "A label such as Zr1 counts that element's sites, in the structure's order.", "The values with spin–orbit coupling rest on a further run, with no atom moved and the spins started along c. All the others leave it out.", "Plain r²SCAN's moments in the antiferromagnetic metals that we tested were about right where the measured ones are large, but 1 to 2 μB too high where those are about 2 μB or less. Plain r²SCAN also gives moments, small or large, to many metals that have no magnetic order."], "caution": "Some of these results are doubtful; see the notes after them.", "values": {"magnetic_order": "antiferromagnetic", "kind_of_order_is_decided_in_this_method": true, "net_moment_μB_per_formula_unit": 0.0, "site_moments_μB": {"Zr1": [0.2, -0.2], "Zr2": [0.1, -0.1], "Mn": [3.23, -3.23], "Ir1": [0.1, -0.1], "Ir2": [0.08, -0.08], "Ir3": [0.05, -0.05]}, "with_spin_orbit": {"sizes_of_spin_moments_μB": {"Zr": 0.13, "Mn": 3.25}}, "without_it_on_the_same_k_points": {"sizes_of_spin_moments_μB": {"Zr": 0.14, "Mn": 3.23}}, "list_of_orders": [{"order": "the ground state's order (spins opposed in none of the Mn–Mn pairs at 4.62 Å, none at 6.68 Å and all at 7.31 Å)", "energy_meV_per_magnetic_atom": -4.4}, {"order": "parallel spins", "energy_meV_per_magnetic_atom": 0}, {"order": "spins opposed in none of the Mn–Mn pairs at 4.62 Å, half at 6.68 Å and all at 7.31 Å", "energy_meV_per_magnetic_atom": 3.9}, {"order": "spins opposed in none of the Mn–Mn pairs at 4.62 Å, all at 6.68 Å and all at 7.31 Å", "energy_meV_per_magnetic_atom": 31}, {"order": "spins opposed in all of the Mn–Mn pairs at 4.62 Å, none at 6.68 Å and half at 7.31 Å", "energy_meV_per_magnetic_atom": 35}]}, "structure": {"cell": {"a": 4.618, "b": 13.862, "c": 6.681}, "sites": [["Zr", "4k", 0, 0, 0.2505], ["Zr", "8n", 0, 0.3332, 0.2495], ["Mn", "2b", 0.5, 0, 0], ["Ir", "2c", 0.5, 0, 0.5], ["Ir", "4i", 0, 0.1637, 0], ["Ir", "4j", 0, 0.1706, 0.5]], "relaxed_in": "r²SCAN", "starting_structure": "a calculated one from the Alexandria database"}, "ground_state": {"method": "r²SCAN", "program": "dft", "energy_above_hull_meV_per_atom": 117}, "notes_on_the_results": {"notes": ["By their coarse meshes of k-points, the list's energies can be several meV off.", "Spins are parallel out to 6.68 Å, and opposed in all of the Mn–Mn pairs at 7.31 Å and in none at 8.12 Å. The spins form alternating (010) layers, 6.9 Å apart.", "This is the lowest state found from seven collinear starts. The list's distances and energies, per Mn, are from rougher runs with fewer k-points, on the structure relaxed from parallel spins. With the two compared states relaxed and with the full k-points, this state lies 12.6 meV per Mn below parallel spins. The list leaves out further states, from +35 up."]}}